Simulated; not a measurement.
{"series": "Hf0.5Zr0.5O2 with 2 Ti on cation sites, in a cell of 32 formula units, as a (111) film", "what_changes": "the strain", "about": "These values are gathered from the members' own records, and the series may have further members that aren't given here. A pair of members is compared in the methods that have both. The methods disagree on it if two put it in opposite orders, each by more than any stated margin, and it's otherwise too close to tell if one is within that margin. Signs are counted likewise. A percentage is null where the mean size is within the margin. Agreement between methods doesn't show that they're right.", "quantities": [{"quantity": "the monoclinic (P2₁/c) phase's energy over that of the polar phase in the film's named orientation, in meV per formula unit"}, {"quantity": "the tetragonal (P4₂/nmc) phase's energy over that of the polar phase in the film's named orientation, in meV per formula unit"}, {"quantity": "the best-oriented polar phase's energy over that of the polar phase in the film's named orientation, in meV per formula unit"}, {"quantity": "the polar phase's gap, in eV", "methods_and_checks": ["DFT, from structures that the learned potential PET-MAD proposed. Each semilocal functional has its own relaxations, and any other method is a single point on those of r²SCAN+rVV10. A film is a bulk cell, strained from its own composition's stress-free polar phase. The gap counts a defect's level. The nearest checks against measurements follow. The HSE06 gap, against a film of Hf0.5Zr0.5O2: 6% too high on 1 value (mark 10%). This met our marks."], "agreement": {"margin": 0.03, "all methods": {"on_each_pair's_order": {"agree": 5, "disagree": 2, "too_close_to_tell": 14}}, "LDA against r²SCAN+rVV10": {"on_each_pair's_order": {"agree": 12, "disagree": 0, "too_close_to_tell": 9}, "mean_difference": -0.384, "mean_absolute_difference_as_percent_of_the_mean_size": 11.2}, "r²SCAN against r²SCAN+rVV10": {"on_each_pair's_order": {"agree": 4, "disagree": 0, "too_close_to_tell": 11}, "mean_difference": 0.00333, "mean_absolute_difference_as_percent_of_the_mean_size": 0.7}, "PBEsol against r²SCAN+rVV10": {"on_each_pair's_order": {"agree": 9, "disagree": 0, "too_close_to_tell": 6}, "mean_difference": -0.388, "mean_absolute_difference_as_percent_of_the_mean_size": 11.3}}}, {"quantity": "the barrier to uniform reversal by the tetragonal structure, in meV per formula unit"}, {"quantity": "the barrier to uniform reversal across the cation planes, in meV per formula unit"}, {"quantity": "the barrier on the lowest free path found, in meV per formula unit"}, {"quantity": "the polarisation that reverses by the tetragonal structure, in μC/cm²", "methods_and_checks": ["DFT, from structures that the learned potential PET-MAD proposed. Each semilocal functional has its own relaxations, and any other method is a single point on those of r²SCAN+rVV10. A film is a bulk cell, strained from its own composition's stress-free polar phase. The nearest checks against measurements follow, for r²SCAN+rVV10. The polarisation by the tetragonal route, against spontaneous ones inferred from Y-doped HfO2 films: 12% off on 3 values (mark 20%). This met our marks. That polarisation, against √3 times the remanent one of (111) HfO2 films with Ce, Y or Zr: 2.1 times as large on 5 values (mark 20%); the changes are 46% off; 2 of 2 go the right way. This missed our marks. A remanent value counts only the part of a film that is polar and switches."], "agreement": {"all methods": {"on_each_pair's_order": {"agree": 21, "disagree": 0}}, "LDA against r²SCAN+rVV10": {"on_each_pair's_order": {"agree": 21, "disagree": 0}, "mean_difference": 4.16, "mean_absolute_difference_as_percent_of_the_mean_size": 8.0}, "r²SCAN against r²SCAN+rVV10": {"on_each_pair's_order": {"agree": 15, "disagree": 0}, "mean_difference": -2.95, "mean_absolute_difference_as_percent_of_the_mean_size": 5.5}, "PBEsol against r²SCAN+rVV10": {"on_each_pair's_order": {"agree": 15, "disagree": 0}, "mean_difference": 0.7, "mean_absolute_difference_as_percent_of_the_mean_size": 1.3}}}, {"quantity": "the polarisation that reverses across the cation planes, in μC/cm²", "methods_and_checks": ["DFT, from structures that the learned potential PET-MAD proposed. Each semilocal functional has its own relaxations, and any other method is a single point on those of r²SCAN+rVV10. A film is a bulk cell, strained from its own composition's stress-free polar phase. The nearest checks against measurements follow, for r²SCAN+rVV10. The polarisation by the tetragonal route, against spontaneous ones inferred from Y-doped HfO2 films: 12% off on 3 values (mark 20%). This met our marks. That polarisation, against √3 times the remanent one of (111) HfO2 films with Ce, Y or Zr: 2.1 times as large on 5 values (mark 20%); the changes are 46% off; 2 of 2 go the right way. This missed our marks. A remanent value counts only the part of a film that is polar and switches."], "agreement": {"all methods": {"on_each_pair's_order": {"agree": 21, "disagree": 0}}, "LDA against r²SCAN+rVV10": {"on_each_pair's_order": {"agree": 21, "disagree": 0}, "mean_difference": -1.73, "mean_absolute_difference_as_percent_of_the_mean_size": 2.5}, "r²SCAN against r²SCAN+rVV10": {"on_each_pair's_order": {"agree": 15, "disagree": 0}, "mean_difference": 2.25, "mean_absolute_difference_as_percent_of_the_mean_size": 3.3}, "PBEsol against r²SCAN+rVV10": {"on_each_pair's_order": {"agree": 15, "disagree": 0}, "mean_difference": -0.383, "mean_absolute_difference_as_percent_of_the_mean_size": 0.7}}}]}